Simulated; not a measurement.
{"formula": "V2CAs", "space_group": "P6_3/mmc", "property": "relaxed structure and ground state", "method": {"name": "MS2", "program": "VASP 6.6.1", "in_general": "The crystal is relaxed with density functional theory in VASP, a plane-wave PAW code, using MS2, a meta-GGA functional, with spin. DFT starts from a learned potential's guess (PET-MAD or PET-OMat) where that lies near the starting structure, and from the starting structure too where the guess goes far. A few collinear magnetic orders are tried wherever a moment survives, and the relaxation keeps the starting symmetry unless such an order lowers it. All this is at 0 K, for perfectly ordered crystals, without zero-point energy, spin–orbit coupling, a Hubbard U or long-range dispersion forces. VASP gives the energies, forces and stresses, and our own optimiser moves the atoms and the cell, with the stress corrected for the finite cutoff. In our tests, runs on one structure settled in states up to 0.17 eV per atom apart, and volumes were up to 8% too small."}, "values": {"volume_Å3_per_atom": 11.62, "density_g_per_cm3": 6.75, "formation_energy_eV_per_atom": -0.584, "band_gap_eV": 0.0, "magnetic_order": "none"}, "structure": {"cell": {"a": 3.089, "c": 11.246}, "sites": [["V", "4f", "1/3", "2/3", 0.5919], ["C", "2a", 0, 0, 0], ["As", "2c", "1/3", "2/3", 0.25]], "relaxed_in": "MS2", "starting_structure": "a calculated one from the Materials Project", "before_relaxation": {"space_group": "P6_3/mmc", "cell": {"a": 3.114, "c": 11.252}, "sites": [["V", "4f", "1/3", "2/3", 0.5919], ["C", "2a", 0, 0, 0], ["As", "2c", "1/3", "2/3", 0.25]]}}, "notes_on_the_results": {"notes": ["Relaxed V₂CAs: space group P6_3/mmc, 8 atoms in the primitive cell, 11.62 Å³ per atom, 6.75 g/cm³", "Neighbours: V has 3 C at 2.06 Å, 3 As at 2.52 Å and 9 V (3 at 2.73 and 6 at 3.09 Å) [VC₃As₃ octahedron, angles 76 to 97°]. C has 6 V at 2.06 Å. As has 6 V at 2.52 Å.", "Formation energy: −0.584 eV per atom, from bcc V (space group Im-3m), graphite (space group P6_3/mmc) and grey As (space group R-3m).", "Magnetism: no moments. No lower state came from starting with parallel or opposed spins.", "Band gap (MS2): none, so it is a metal. The density of states at the Fermi level, averaged over about 0.1 eV, is 0.58 per eV per atom."]}, "run_times": {"this_calculation": ["VASP, MS2 single point, 9 runs (8 atoms): from 2.4 min (300 k-points, light settings) to 17 min (300 k-points, spin-polarised, light settings) on 4 vCPUs, summing to 54 min.", "VASP, MS2 single point, 2 runs (16 atoms, 150 k-points, spin-polarised, light settings): 9.9 to 11 min each on 16 vCPUs (AMD EPYC).", "The learned potential PET-OMat, finite-difference Hessian to precondition DFT's relaxation (8 atoms): 11 s on 4 vCPUs (Intel Xeon).", "VASP, MS2 relaxation (8 atoms, 300 k-points, 5 steps): 4.2 min on 16 vCPUs (AMD EPYC).", "VASP, MS2 single point with band energies (8 atoms, 676 k-points, bands at 123 k-points): 5.4 min on 16 vCPUs (AMD EPYC).", "Together these used 12 vCPU-hours."]}}